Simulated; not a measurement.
{"formula": "Sr2Nb2O7", "space_group": "Cmcm", "property": "electric field gradients and quadrupole couplings", "method": {"name": "r²SCAN", "program": "dft", "known_error": "In our tests on 74 crystals, 83 quadrupole couplings of various elements lay typically 10% from the measured ones, and within 25% four times in five, though small ones can be far off."}, "notes": ["The gradients are for atoms at rest. Vzz is the tensor's principal value of largest size. A coupling is the size of eQVzz/h, for the isotope's tabulated quadrupole moment Q (Stone, IAEA, INDC(NDS)-0833, 2021). A site's number counts its element's sites in the structure's order.", "The remaining notes are on the crystal's structure and ground state.", "The gap in r²SCAN is typically 20 to 30% too narrow, by our tests."], "caution": "Some of these results are doubtful; see the notes after them.", "structure": {"cell": {"a": 3.968, "b": 27.192, "c": 5.706}, "sites": [["Sr", "4c", 0, 0.2881, 0.25], ["Sr", "4c", 0, 0.5528, 0.25], ["Nb", "4c", 0, 0.1608, 0.25], ["Nb", "4c", 0, 0.9444, 0.25], ["O", "4a", 0, 0, 0], ["O", "4c", 0, 0.4528, 0.25], ["O", "4c", 0, 0.6504, 0.25], ["O", "8f", 0, 0.0997, 0.0071], ["O", "8f", 0, 0.2072, 0.0117]], "relaxed_in": "r²SCAN", "starting_structure": "a guess, made by putting other elements into another crystal's structure, and relaxing or resizing it with learned potentials"}, "values": {"sites": {"Sr1": {"Vzz_1e21_V_per_m2": 11.0, "asymmetry": 0.6, "isotope": "87Sr", "quadrupole_coupling_size_MHz": 81.2, "highest_NQR_line_MHz": 13.1}, "Sr2": {"Vzz_1e21_V_per_m2": 2.65, "asymmetry": 0.95, "isotope": "87Sr", "quadrupole_coupling_size_MHz": 19.5, "highest_NQR_line_MHz": 3.0}, "Nb1": {"Vzz_1e21_V_per_m2": -1.68, "asymmetry": 0.22, "Vzz_axis": "along b", "isotope": "93Nb", "quadrupole_coupling_size_MHz": 13.0, "highest_NQR_line_MHz": 2.16}, "Nb2": {"Vzz_1e21_V_per_m2": -6.26, "asymmetry": 0.19, "Vzz_axis": "along c", "isotope": "93Nb", "quadrupole_coupling_size_MHz": 48.4, "highest_NQR_line_MHz": 8.05}, "O1": {"Vzz_1e21_V_per_m2": 2.17, "asymmetry": 0.48, "isotope": "17O", "quadrupole_coupling_size_MHz": 1.35, "highest_NQR_line_MHz": 0.387}, "O2": {"Vzz_1e21_V_per_m2": 2.21, "asymmetry": 0.44, "isotope": "17O", "quadrupole_coupling_size_MHz": 1.37, "highest_NQR_line_MHz": 0.396}, "O3": {"Vzz_1e21_V_per_m2": 2.68, "asymmetry": 0.3, "isotope": "17O", "quadrupole_coupling_size_MHz": 1.66, "highest_NQR_line_MHz": 0.489}, "O4": {"Vzz_1e21_V_per_m2": -1.12, "asymmetry": 0.08, "isotope": "17O", "quadrupole_coupling_size_MHz": 0.694, "highest_NQR_line_MHz": 0.208}, "O5": {"Vzz_1e21_V_per_m2": -1.66, "asymmetry": 0.31, "isotope": "17O", "quadrupole_coupling_size_MHz": 1.03, "highest_NQR_line_MHz": 0.303}}}, "ground_state": {"method": "r²SCAN", "program": "dft", "energy_above_hull_meV_per_atom": 6, "magnetic_order": "none"}, "notes_on_the_results": {"notes": ["By Löwdin's projections, Nb1's d orbitals hold 3.06 electrons, and dxy + dx²−y² − (dxz + dyz)/2 − dz² is −0.02, with z along the axis of Vzz; Nb2's d orbitals hold 3.06 electrons, and dxy + dx²−y² − (dxz + dyz)/2 − dz² is −0.07, with z along the axis of Vzz. These counts move charge from anions to cations, so they compare only between sites with like neighbours, and to about 0.03 electron. A positive imbalance makes Vzz more positive, but uneven p orbitals, which aren't counted, often outweigh it.", "Where the asymmetry is near 1, Vzz's sign and axis say little.", "The remaining notes are on the crystal's structure and ground state.", "The crystal lies 6 meV per atom above another structure of this formula, in space group Pna2_1."]}, "run_times": {"this_property": ["r²SCAN single point with electric field gradients (22 atoms, 160 k-points): 7 s on 16 vCPUs (AMD EPYC).", "r²SCAN single point (22 atoms, 160 k-points): 12 s on 16 vCPUs (AMD EPYC).", "Together these used 5.1 vCPU-minutes."]}}